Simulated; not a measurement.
{"formula": "Nb2O5", "space_group": "C2/c", "property": "a dopant's or impurity's charge states, levels and formation energy", "of": {"defect": "Bi on Nb's site"}, "series": ["Guests on Nb's site in Nb2O5 (C2/c)", "Bi on Nb's site in different crystals"], "results": {"r²SCAN": {"method": {"name": "r²SCAN supercell at one k-point, searched from several starting structures in PBEsol, corrected for its size, and set against HSE06's band edges, with the energies of the states that are stable or nearly so from a larger supercell of 168 atoms", "program": "VASP 6.6.1 for the supercells and the alignment of the band edges, and our DFT code for the host's permittivities, gap in HSE06 and competing phases, with our own scripts for the search, the relaxations and the size correction", "known_error": "As it's run here, against 16 measured levels of s and p elements on a site (12 in Si or Ge), this method was 0.09 eV off on average, or 7% of the gap (34% at worst), where guessing mid-gap is 31% off. That passed our mark. It gave no value for 2 more. The tests of the method as it's run here weren't blind: the calculation, and our rules for which values count, were refined after results on those cases had been seen, though nothing was fitted to them. Localised holes have come out as much as 0.8 eV too deep, which for Zn in Ga₂O₃ was 108% of the measured depth. Formation energies were checked only for 8 interstitial 3d metals in Si, and were 0.43 eV (16%) from measured ones on average, and mostly too low.", "formation_energies": "They are VASP's, all raised by 0.46 eV, which is our DFT code's difference from it on single points at a charge of 0, each with its own elements. That is because VASP's PAW files here are lighter. At a charge of −2 the shifted energy still lies about 0.11 eV above our DFT code's. The codes' difference can change with the guest's valence and bonds, so at another charge most of that shift may not apply."}, "values": {"host_band_gap_in_HSE06_eV": 4.06, "stable_charges": [1, 0, -2], "further_charges_may_be_stable": true, "transition_levels": [{"charges": "+1/0", "rests_on": "the carrier's orbital in the distorted cell without it, which avoids self-interaction", "above_valence_band_eV": 0.7, "below_conduction_band_eV": 3.36, "kind": "hole localised at the defect"}, {"charges": "0/-2", "above_valence_band_eV": 2.34, "below_conduction_band_eV": 1.72}], "formation_energy_with_fermi_level_at_valence_band_top_eV": {"+1": 1.68, "0": 2.38, "-1": 4.89, "-2": 7.06}, "formation_energy_with_fermi_level_in_mid_gap_eV": 2.38, "growth_for_these_energies": {"favours_the_defect": "most", "chemical_potentials_from_elements_at_0_K_eV": {"Bi": -2.06, "Nb": -7.36}, "in_equilibrium_with": ["O₂ gas at 1000 K and 1 bar", "solid BiNbO₄ from the Materials Project"]}, "unpaired_electrons": {"+1": 1, "0": 0, "-2": 0}, "capture_of_a_carrier": {"charge_before": -2, "captures": "hole", "zero_phonon_line_eV": 2.17, "relaxation_energy_eV": 0.66, "mean_phonon_energy_meV": 77, "huang_rhys_factor": 8.6, "classical_barrier_to_nonradiative_capture_eV": 0.87, "emission_peak_if_radiative_eV": 1.51, "emission_width_at_300_K_eV": 0.56}}, "bader_charges": {"method": "Bader's partition of r²SCAN's density in our DFT code, on VASP's structures and spins, in units of e. They are usually much smaller than formal charges.", "by_the_cell's_charge": {"+2": {"guest": 2.65, "atom_that_it_replaces": 2.88, "nearest_neighbours": [{"element": "O", "count": 6, "mean_charge": -0.96, "in_the_perfect_crystal": -1.17}]}, "0": {"guest": 2.71, "atom_that_it_replaces": 2.88, "nearest_neighbours": [{"element": "O", "count": 6, "mean_charge": -1.14, "in_the_perfect_crystal": -1.17}]}, "−2": {"guest": 2.11, "atom_that_it_replaces": 2.88, "nearest_neighbours": [{"element": "O", "count": 6, "mean_charge": -1.16, "in_the_perfect_crystal": -1.17}]}}}, "second_code": {"method": "Our DFT code repeated the stable states in r²SCAN as single points on VASP's structures and spins, with its own PAW files and its own energies of the elements. It then searched each for a lower electronic state, with the spin free and the atoms held. The structures, the band edges, any change in a larger supercell and any hydrogen-like estimate are taken from the first calculation, so those aren't checked. For a localised carrier only the closed shell at its structure was repeated, since its energy is taken from that.", "levels_above_valence_band": {"(+1/0)": {"VASP_eV": 0.7, "dft_eV": 0.69, "difference_as_percent_of_the_gap": -0.4}, "(0/−2)": {"VASP_eV": 2.34, "dft_eV": 2.29, "difference_as_percent_of_the_gap": -1.3}}, "formation_energy_from_the_elements_in_mid_gap": {"dft_eV": 7.68, "difference_as_percent": 6.3}, "search_by_charge": {"+2": "It found no state more than 0.05 eV lower.", "0": "It found no state more than 0.05 eV lower.", "−2": "It found no state more than 0.05 eV lower."}}, "g0w0": {"method": "Our DFT code ran G₀W₀ from r²SCAN, without spin–orbit coupling, on the host's own cell, with a k-mesh of 3×3×3, and on the defect's closed shells, with the supercell's 70 sites and one k-point. A closed shell's quasiparticle gives the level with the atoms held, and our own code corrects that for the cell's size, taking its charge as a point. VASP's energy of the relaxation that follows is added where an electron leaves, and subtracted where one arrives. A level that takes several electrons at once is the mean of its steps. These levels weren't converged in the cell's size or checked against measurements, and a d or f level can depend strongly on the functional from which G₀W₀ starts.", "host's_gap_eV": 4.08, "levels": {"(0/−2)": {"r²SCAN's_level_as_percent_of_HSE06's_gap": 58, "G₀W₀'s_level_above_its_valence_band_eV": 2.19, "as_percent_of_its_gap": 54, "steps": [{"from_charge": 0, "to_charge": -1, "G₀W₀'s_level_with_the_atoms_held_eV": 3.33, "r²SCAN's_relaxation_energy_eV": 0.88, "change_in_a_larger_supercell_eV": 0.02}, {"from_charge": -2, "to_charge": -1, "G₀W₀'s_level_with_the_atoms_held_eV": 1.2, "r²SCAN's_relaxation_energy_eV": 0.66, "change_in_a_larger_supercell_eV": 0.05}]}}}}, "HSE06": {"method": {"name": "HSE06 supercell at one k-point, with the atoms relaxed from where r²SCAN left them after a search in PBEsol, and corrected for its size, with r²SCAN's changes of energy in a larger supercell of 168 atoms", "program": "Our DFT code, after the semilocal runs in VASP 6.6.1, with our own scripts for the search, the relaxations and the size correction", "known_error": "As it's run here, against 18 measured levels of s and p elements on a site (13 in Si or Ge), this method was 0.08 eV off on average, or 9% of the gap (36% at worst), and mostly too high, where guessing mid-gap is 32% off. That passed our mark. The tests of the method as it's run here weren't blind: the calculation, and our rules for which values count, were refined after results on those cases had been seen, though nothing was fitted to them. It usually binds a localised hole less deeply than the study in r²SCAN does."}, "values": {"host_band_gap_eV": 4.08, "stable_charges": [1, 0, -2], "further_charges_may_be_stable": true, "transition_levels": [{"charges": "+1/0", "above_valence_band_eV": 0.73, "below_conduction_band_eV": 3.36}, {"charges": "0/-2", "above_valence_band_eV": 2.24, "below_conduction_band_eV": 1.84}]}}, "DD-RSH-CAM": {"method": {"name": "DD-RSH-CAM supercell at one k-point, with the atoms relaxed from where r²SCAN left them after a search in PBEsol, and corrected for its size, with r²SCAN's changes of energy in a larger supercell of 168 atoms", "program": "Our DFT code, after the semilocal runs in VASP 6.6.1, with our own scripts for the search, the relaxations and the size correction", "known_error": "As it's run here, against 16 measured levels of s and p elements on a site (13 in Si or Ge), this method was 0.10 eV off on average, or 10% of the gap (42% at worst), and mostly too high, where guessing mid-gap is 31% off. That passed our mark. It gave no value for 2 more. The tests of the method as it's run here weren't blind: the calculation, and our rules for which values count, were refined after results on those cases had been seen, though nothing was fitted to them. Localised holes have come out over 1 eV too deep, which for Li in MgO is over 150% of the measured depth."}, "values": {"host_band_gap_eV": 4.82, "stable_charges": [1, 0, -2], "further_charges_may_be_stable": true, "transition_levels": [{"charges": "+1/0", "above_valence_band_eV": 1.53, "below_conduction_band_eV": 3.29}, {"charges": "0/-2", "above_valence_band_eV": 2.79, "below_conduction_band_eV": 2.03}]}}}, "formation_energy_from_the_elements_in_mid_gap": {"about": "The guest comes from its element at 0 K, and any atom that it replaces returns to its own, so no compound limits their chemical potentials. The Fermi level is in the middle of HSE06's gap, and each method has its own lowest charge there. The elements have r²SCAN's structures and magnetic orders in each method, but for weak moments and moves worth under 0.05 eV, and any change that r²SCAN found in a larger supercell is added in each. Unless it's noted otherwise, the r²SCAN and rev-vdW-DF2 values are VASP's, shifted by our DFT code's difference from it on single points in r²SCAN. The HSE06 value comes from the same code and supercells as its levels, with no dispersion forces. The rev-vdW-DF2 value comes from single points in VASP on r²SCAN's structures and spins, at each charge within 0.5 eV of the lowest in r²SCAN. HSE06's and rev-vdW-DF2's formation energies haven't been checked against measurements. HSE06's value rests on elemental Nb, and a hybrid is poorly suited to a metal with partly filled d bands. The shift of VASP's values is 0.46 eV upwards.", "r²SCAN": {"program": "VASP, shifted towards our DFT code", "charge": 0, "energy_eV": 7.68}, "HSE06": {"program": "our DFT code", "charge": 0, "energy_eV": 7.83, "by_charge_with_fermi_level_at_valence_band_top_eV": {"+1": 7.1, "0": 7.83, "−2": 12.31}}, "rev-vdW-DF2": {"program": "VASP, shifted towards our DFT code", "charge": 0, "energy_eV": 7.4}, "agreement": {"on_the_sign": "they agree", "spread_eV": 0.43, "spread_as_percent_of_the_mean_size": 6}}, "explaining_quantities": {"about": "These are for the first supercell, and the charges that came out stable, except those whose energy is only an estimate. Each functional relaxes from the last one's structure, and stops once it's predicted to gain under 8 meV more (16 in r²SCAN, after its first step), so distances may be a few hundredths of an Å off its own minimum, or still the last one's. One k-point can split bonds that should be equal, by as much as 6% for a soft centre in a narrow gap, and so a splitting of that size doesn't show a real distortion. A guest's move off its site may be false too. Orbitals are Kohn–Sham ones at the supercell's one k-point, which misses the band edges, and count from that functional's own valence-band top with no correction for the cell's charge, so they aren't transition levels. The nearest atoms needn't all be bonded.", "host_band_edges_on_r²SCAN's_structure_with_the_mean_potentials_aligned": {"r²SCAN": {"valence_band_top_eV": 0.0, "conduction_band_bottom_eV": 3.01}, "HSE06": {"valence_band_top_eV": -0.7, "conduction_band_bottom_eV": 3.36}}, "host_static_permittivity_in_r²SCAN_principal_values": [17.1, 30.3, 58.0], "r²SCAN": {"moments_and_shares": "within VASP's atomic spheres", "nearest_atoms_of_the_replaced_atom_Å": {"O": [1.82, 1.93, 1.96, 2.06, 2.13, 2.23]}, "by_charge": {"+2": {"is_settled": false, "nearest_atoms_Å": {"O": [2.01, 2.02, 2.03, 2.17, 2.2, 2.3]}, "guest_off_its_site_Å": 0.21, "largest_move_of_a_host_atom_Å": 0.76, "the_cell's_moment_μB": 0, "highest_filled_orbital": {"eV": -0.05, "percent_on_the_guest": 0}, "lowest_empty_orbital": {"eV": 1.79, "percent_on_the_guest": 25}}, "+1": {"nearest_atoms_Å": {"O": [2.05, 2.07, 2.08, 2.09, 2.12, 2.13]}, "guest_off_its_site_Å": 0.15, "largest_move_of_a_host_atom_Å": 0.26, "percent_of_the_trapped_carrier_on_the_guest": 2}, "0": {"nearest_atoms_Å": {"O": [2.02, 2.06, 2.08, 2.1, 2.14, 2.17]}, "guest_off_its_site_Å": 0.08, "largest_move_of_a_host_atom_Å": 0.19, "the_cell's_moment_μB": 0, "highest_filled_orbital": {"eV": -0.09, "percent_on_the_guest": 0}, "lowest_empty_orbital": {"eV": 2.27, "percent_on_the_guest": 23}}, "-2": {"nearest_atoms_Å": {"O": [2.14, 2.2, 2.25, 2.26, 2.36, 2.43]}, "guest_off_its_site_Å": 0.1, "largest_move_of_a_host_atom_Å": 0.4, "the_cell's_moment_μB": 0, "highest_filled_orbital": {"eV": 0.98, "percent_on_the_guest": 20}, "lowest_empty_orbital": {"eV": 3.12, "percent_on_the_guest": 0}}}}, "HSE06": {"moments_and_shares": "Hirshfeld's and Voronoi's, in our DFT code", "nearest_atoms_of_the_replaced_atom_Å": {"O": [1.78, 1.91, 1.94, 2.07, 2.12]}, "by_charge": {"+2": {"is_settled": false, "nearest_atoms_Å": {"O": [1.98, 1.99, 2.0, 2.12, 2.16, 2.3]}, "guest_off_its_site_Å": 0.23, "largest_move_of_a_host_atom_Å": 0.76, "the_cell's_moment_μB": 0, "highest_filled_orbital": {"eV": -0.1, "percent_on_the_guest": 0}, "lowest_empty_orbital": {"eV": 3.08, "percent_on_the_guest": 24}}, "+1": {"nearest_atoms_Å": {"O": [2.02, 2.05, 2.08, 2.09, 2.12, 2.12]}, "guest_off_its_site_Å": 0.2, "largest_move_of_a_host_atom_Å": 0.28, "the_cell's_moment_μB": 1, "moment_on_the_guest_μB": 0.02, "highest_filled_orbital": {"eV": -0.16, "percent_on_the_guest": 0}, "lowest_empty_orbital": {"eV": 2.26, "percent_on_the_guest": 1}}, "0": {"nearest_atoms_Å": {"O": [1.99, 2.04, 2.07, 2.1, 2.13, 2.14]}, "guest_off_its_site_Å": 0.09, "largest_move_of_a_host_atom_Å": 0.18, "the_cell's_moment_μB": 0, "highest_filled_orbital": {"eV": -0.15, "percent_on_the_guest": 0}, "lowest_empty_orbital": {"eV": 3.43, "percent_on_the_guest": 21}}, "-2": {"nearest_atoms_Å": {"O": [2.12, 2.2, 2.27, 2.28, 2.41, 2.45]}, "guest_off_its_site_Å": 0.11, "largest_move_of_a_host_atom_Å": 0.43, "the_cell's_moment_μB": 0, "highest_filled_orbital": {"eV": 1.06, "percent_on_the_guest": 20}, "lowest_empty_orbital": {"eV": 4.28, "percent_on_the_guest": 0}}}}, "DD-RSH-CAM": {"moments_and_shares": "Hirshfeld's and Voronoi's, in our DFT code", "nearest_atoms_of_the_replaced_atom_Å": {"O": [1.77, 1.9, 1.94, 2.06, 2.12]}, "by_charge": {"+2": {"is_settled": false, "nearest_atoms_Å": {"O": [1.97, 1.97, 2.0, 2.1, 2.14, 2.29]}, "guest_off_its_site_Å": 0.23, "largest_move_of_a_host_atom_Å": 0.76, "the_cell's_moment_μB": 0, "highest_filled_orbital": {"eV": -0.11, "percent_on_the_guest": 0}, "lowest_empty_orbital": {"eV": 4.02, "percent_on_the_guest": 25}}, "+1": {"nearest_atoms_Å": {"O": [2.01, 2.04, 2.07, 2.07, 2.1, 2.11]}, "guest_off_its_site_Å": 0.21, "largest_move_of_a_host_atom_Å": 0.28, "the_cell's_moment_μB": 1, "moment_on_the_guest_μB": 0.01, "highest_filled_orbital": {"eV": -0.17, "percent_on_the_guest": 0}, "lowest_empty_orbital": {"eV": 3.78, "percent_on_the_guest": 2}}, "0": {"nearest_atoms_Å": {"O": [1.98, 2.03, 2.07, 2.08, 2.11, 2.12]}, "guest_off_its_site_Å": 0.1, "largest_move_of_a_host_atom_Å": 0.17, "the_cell's_moment_μB": 0, "highest_filled_orbital": {"eV": -0.16, "percent_on_the_guest": 0}, "lowest_empty_orbital": {"eV": 4.35, "percent_on_the_guest": 21}}, "-2": {"nearest_atoms_Å": {"O": [2.11, 2.2, 2.26, 2.29, 2.42, 2.46]}, "guest_off_its_site_Å": 0.11, "largest_move_of_a_host_atom_Å": 0.43, "the_cell's_moment_μB": 0, "highest_filled_orbital": {"eV": 1.21, "percent_on_the_guest": 22}, "lowest_empty_orbital": {"eV": 5.04, "percent_on_the_guest": 0}}}}}, "structure": {"host": {"relaxed_in": "r²SCAN", "relaxed_by": "our DFT code", "cell": {"a": 12.795, "b": 4.893, "c": 5.577, "beta": 104.55}, "sites": [["Nb", "8f", 0.1403, 0.2423, 0.2512], ["O", "4e", 0, 0.1056, 0.25], ["O", "8f", 0.1099, 0.4453, 0.9734], ["O", "8f", 0.2055, 0.07, 0.6279]], "starting_structure": "a measured one from the Crystallography Open Database"}, "defect_in_r²SCAN": {"supercell_vectors_Å": [[6.397, -7.339, 0.03], [-7.823, -2.446, 5.362], [-4.971, -7.339, -5.421]], "the_16_nearest_atoms_from_the_guest_by_charge_Å": {"+2, not settled": [["O", -1.86, -0.75, 0.01], ["O", 0.01, 1.17, -1.65], ["O", 1.15, -1.51, -0.72], ["O", 0.35, -0.62, 2.06], ["O", 0.13, 1.9, 1.1], ["O", 1.57, 1.42, 0.91], ["O", -0.92, -1.44, -2.62], ["O", 2.86, -1.13, 1.45], ["O", -2.71, 1.71, -1.13], ["O", -0.61, -3.16, 1.18], ["Nb", -3.55, 0.21, 0.01], ["Nb", 2.22, 0.26, 2.81], ["Nb", -0.66, -2.23, 2.76], ["Nb", 0.84, -2.21, -2.75], ["O", 2.61, 1.8, -1.91], ["Nb", 2.99, -2.26, 0.0]], "+1": [["O", -1.87, -0.82, -0.14], ["O", 1.0, -1.59, -0.85], ["O", -0.15, 0.89, -1.88], ["O", -0.81, 1.65, 0.98], ["O", 1.82, 0.93, 0.57], ["O", 0.26, -0.8, 1.96], ["Nb", 2.15, 0.11, 2.62], ["O", 2.78, -1.42, 1.4], ["O", -2.83, 1.53, -1.3], ["O", -1.09, -1.64, -2.87], ["O", -0.73, -3.32, 1.01], ["O", 0.97, 3.32, -0.8], ["O", 2.4, 1.58, -2.15], ["Nb", -3.6, 0.0, -0.14], ["Nb", -0.76, -2.42, 2.58], ["Nb", 2.81, -2.43, -0.12]], "0": [["O", -0.09, 0.94, -1.78], ["O", -1.87, -0.86, -0.08], ["O", 1.0, -1.66, -0.76], ["O", -0.82, 1.61, 1.07], ["O", 1.83, 0.9, 0.63], ["O", 0.26, -0.82, 1.99], ["O", -1.08, -1.66, -2.78], ["Nb", 2.13, 0.08, 2.68], ["O", -2.85, 1.51, -1.24], ["O", 2.78, -1.46, 1.47], ["O", 0.99, 3.3, -0.71], ["Nb", -3.59, -0.03, -0.08], ["O", -0.74, -3.38, 1.09], ["O", 2.5, 1.6, -2.09], ["Nb", -0.75, -2.43, 2.63], ["Nb", 0.69, -2.39, -2.78]], "-2": [["O", -0.01, 1.05, -1.87], ["O", -1.99, -0.95, -0.09], ["O", -0.76, 1.78, 1.15], ["O", 1.26, -1.7, -0.79], ["O", 2.0, 0.99, 0.78], ["O", 0.41, -0.81, 2.25], ["O", -0.94, -1.6, -2.68], ["O", -2.73, 1.56, -1.16], ["O", -0.58, -3.28, 1.14], ["Nb", -3.52, 0.04, -0.03], ["Nb", 2.19, 0.12, 2.76], ["O", 2.89, -1.42, 1.54], ["O", 1.11, 3.35, -0.65], ["Nb", 0.84, -2.34, -2.7], ["Nb", -0.61, -2.37, 2.74], ["O", 2.62, 1.67, -2.01]]}}}, "notes": {"on all the methods": ["Charges from +2 to −2 were calculated, in a supercell of 70 atoms whose images lie 9.7 Å apart. There, at one mean-value k-point, away from Γ, VASP relaxed 71 defect structures with PBEsol, and then, with r²SCAN, the best at each charge that the defect held. A relaxation stops, often at its first step in the second functional, once it is predicted to gain under 4 meV more in the first or 8 meV in the second (16 after its first step), and that gain is counted. One that runs out of steps may have up to 50 meV left. The size correction (after Kumagai and Oba) uses a static permittivity of 17 to 58 by axis. Of the structures in PBEsol, 24 began from random distortions, at charges of +2, 0, −1 and −2, and eleven of these came to no usable end. Where PBEsol left other forms near the best there, the lowest few were relaxed in r²SCAN too. Last, one in PBEsol began from the best structure of a nearby charge. That stage found no clearly lower state that is counted.", "Spin–orbit coupling is left out, and could move a level in the 6p shell of Bi by half an eV or more, though hardly one in its 6s shell.", "An electron that might trap itself beside it wasn't sought.", "This Bi has no valence electron left to give once the defect's charge is 0, so at +2 the further holes are on the host's atoms.", "Only the nearest neighbours are listed, so longer bonds may be left out.", "Every value leaves out spin–orbit coupling, which in r²SCAN hardly changes the host's gap.", "The host was relaxed with its symmetry kept. On a coarser k-mesh that both codes took, VASP's gap with the supercell's PAW files differs from our DFT code's in HSE06 by −0.085 eV (−2.1%), and in DD-RSH-CAM by −0.088 eV (−1.8%). The conduction-band bottom is set by our DFT code's gap, so depths below it from VASP's cells would change by as much against VASP's own.", "DD-RSH-CAM's share of exact exchange comes from the electronic permittivity in r²SCAN, and wasn't made self-consistent. Fitted to the screening in the random-phase approximation on r²SCAN's bands, its inverse range is 1.41 Å⁻¹.", "The search can still miss a lower structure. In 91 settled defects of a random sample, twelve further random starting structures at each charge that they held lowered the least energy at some Fermi level by over 0.1 eV in 11, in r²SCAN's first supercell. The median of those falls was 0.4 eV (17% of the gap), and the largest 1.9 eV. Counting unstable charges too, 27 of 424 states fell by over 0.1 eV. This record's values include no such further random structures.", "To scale any error here, 0.1 eV is 2.5% of this crystal's gap in HSE06. The tests and other runs of ours that the methods' notes cite mostly used earlier builds of the programs."], "on r²SCAN": ["Aligned by the mean electrostatic potential, HSE06's valence-band top lies 0.70 eV below r²SCAN's, and its conduction-band bottom 0.35 eV above r²SCAN's, whose gap is 3.01 eV with the supercell's settings. Unless it is said below, a deep level stays put while those edges move, so its depth changes by that edge's shift.", "With r²SCAN, VASP also relaxed the states that are stable or nearly so in a larger supercell, of 168 atoms whose images lie 12.8 Å apart, and corrected them likewise. That changed their energies by +0.13 eV at +2, +0.02 eV at +1 with the hole trapped, −0.01 eV at 0, +0.01 eV at −1 and +0.06 eV at −2. The results include those changes, while the structures and the relaxation that follows a capture are the first cell's. Any other charge takes the change of the nearest one that was repeated without a trapped carrier. Counting from the valence-band top, the first cell alone gave (+2/+1) unsettled at 0.42 eV; (+1/0) at 0.73 eV; (0/−2) at 2.31 eV.", "At the level (+1/0) the hole is localised on a single O (one with 1 Bi and 1 Nb neighbours). Its energy is taken from the orbital that it empties, in the distorted cell with that orbital filled, since r²SCAN would spread it out, and moves with the valence-band top from r²SCAN to HSE06. The level (0/−2) takes more than one electron at once (negative U), and there the charge −1 lies 0.17 eV higher.", "At a charge of 0, it has 6 O at 2.02 to 2.17 Å, where Nb had 6 O at 1.80 to 2.22 Å. At a charge of +2, it has 6 O at 2.01 to 2.30 Å, where Nb had 6 O at 1.80 to 2.22 Å, and one O atom has moved 0.8 Å off its site, and two O have formed a bond of 1.53 Å. At a charge of −2, it has 6 O at 2.14 to 2.43 Å, where Nb had 6 O at 1.80 to 2.22 Å. At a charge of +1 the defect has the localised hole. 75% of its orbital is on one O. The O's bond to Nb, of 1.95 Å, lengthens by 0.24 Å, and its bond to Bi, of 2.02 Å, lengthens by 0.06 Å.", "At a charge of −2 the defect can capture a hole from the valence-band top, which frees 2.17 eV. The atoms then move, by 1.8 amu^½ Å in mass-weighted distance, and give 0.66 eV to phonons, so the emission peaks at 1.51 eV. Of that relaxation, 0.21 eV is the correction for the cell's size, mostly for the ions' polarisation beyond it. The motion and its forces are only those within the cell. By the forces that set off that motion, the phonons' mean energy is 77 meV, and so the Huang–Rhys factor is 8.6. That makes the band 0.53 eV wide at half its height in the cold, and 0.56 eV at 300 K. The two states' parabolas cross 0.87 eV up, which is the classical barrier to capture without light. Any error in HSE06's gap passes into these energies. This capture is at the level (−1/−2), 2.17 eV above the valence-band top and 1.89 eV below the conduction-band bottom. That isn't among the levels above, since the state at a charge of −1 misses being stable by 0.17 eV where it comes nearest. In that state, with one unpaired electron and 77% of the atoms' spin on one Bi and six O, it has 6 O at 2.09 to 2.31 Å, where Nb had 6 O at 1.80 to 2.22 Å. Stiff modes rule the phonons' mean energy, so the Huang–Rhys factor is a lower bound. The hole is taken from its band's edge, though by this method it first traps itself in this crystal, by 0.42 eV, which would lower the zero-phonon line by as much. In our tests of an earlier version of this method in GaN, emission peaks were 0.15 to 0.9 eV too low, or 4 to 26% of its gap.", "At a charge of +2, some of the holes are in a bond between the host's own O atoms. In r²SCAN the lowest such bond that we found in the perfect crystal, calculated likewise, has its own level (+2/0) 0.82 eV above the valence-band top. The defect's state in r²SCAN lies 0.62 eV higher than it would with such holes in such bonds far away, so they are taken as the host's, and that method counts no charge from +2 up. By this method a hole also traps itself in the perfect crystal, by 0.42 eV, so no more than the rest of its depth binds it to the defect. Whether a charge more positive than +1 is stable isn't known, since that turns on an energy that this method can't give.", "These numbers aren't settled, and are only for information. With the Fermi level at the valence-band top, the formation energy came out at 1.36 eV at a charge of +2. Counted from the valence-band top, the runs put the level (+2/+1) at 0.31 eV.", "O₂ is taken as no richer than at 1000 K and 1 bar, and all else is at 0 K. With the Fermi level less than 0.53 eV below the conduction-band bottom its energy is below zero, so it would form until it had pushed the Fermi level back.", "In such a compound of Nb, HSE06's gap may be too wide as well as too narrow, and the levels' depths err with it. The edges' error also passes into the formation energies of charged states, and of those with a shallow or localised carrier.", "The chemical potentials rest on energies at 0 K in r²SCAN, by our DFT code, of the elements, the host and any competing phases, each relaxed within its symmetry and searched for lower magnetic states in small cells. Those phases were picked from lists of known and predicted crystals by earlier calculations and learned potentials' estimates, so one may have been missed. Unmeasured cells that seem to be only the host with a little of the guest weren't counted.", "Between the charges +2 and 0 this Bi's Bader charge changes by only 0.06 e, so the carriers that make that difference probably lie mostly on the host's atoms."], "on HSE06": ["Our DFT code then relaxed the perfect cell and six of the defect's structures in HSE06, on the same lattice. The perfect cell's atoms moved by up to 0.11 Å, which gained 1.05 eV, and the defect's structures were given the same moves beforehand. The valence-band top and the gap of 4.08 eV are HSE06's by our DFT code for the crystal's own cell, whose atoms were relaxed likewise, but on a k-mesh and with its symmetry kept. That widened the gap by 0.02 eV.", "At a charge of +2, some of the holes are in a bond between the host's own O atoms. In HSE06 the lowest such bond that we found in the perfect crystal, calculated likewise, has its own level (+2/0) 0.92 eV above the valence-band top. The defect's state in HSE06 lies 0.71 eV higher than it would with such holes in such bonds far away, so they are taken as the host's, and that method counts no charge from +2 up. Whether a charge more positive than +1 is stable isn't known.", "At each structure's end our DFT code searched for a lower electronic state, with the net spin free. The atoms were held in that search, so it can miss a state that is lower only once they have moved. For the states that count it found none more than 0.03 eV lower.", "With r²SCAN, VASP also relaxed the states that are stable or nearly so in a larger supercell, of 168 atoms whose images lie 12.8 Å apart, and corrected them likewise. That changed their energies by +0.13 eV at +2, +0.02 eV at +1, −0.01 eV at 0, +0.01 eV at −1 and +0.06 eV at −2. HSE06 wasn't run in that cell, and its energies at those charges are given the same changes. Any other charge takes the change of the nearest one that was repeated without a trapped carrier. Where its own hole is spread and not trapped, that state takes the change of the one without it.", "As the Fermi level rises through the gap, the defect's charge seems to go from +2 to +1, then 0, then −2. (+2/+1) isn't settled, and came out 0.40 eV above the valence-band top and 3.68 eV below the conduction-band bottom. (+1/0) lies 0.73 eV above the valence-band top and 3.36 eV below the conduction-band bottom. (0/−2) lies 2.24 eV above the valence-band top and 1.84 eV below the conduction-band bottom. It takes more than one electron at once (negative U), and there the charge −1 lies 0.29 eV higher.", "Counting from the valence-band top, the study from r²SCAN's energies, in HSE06's gap of 4.06 eV on r²SCAN's structure, has (+2/+1) unsettled at 0.31 eV; (+1/0) at 0.71 eV; (0/−2) at 2.34 eV. That study's energy at a charge of +1 isn't plain r²SCAN's, whose self-interaction tends to spread a carrier. The trapped hole's energy is taken from its orbital, as calculated in the same structure without that carrier. Not all of that study's levels are settled.", "At a charge of 0, it has 6 O at 1.99 to 2.14 Å, where Nb had 6 O at 1.76 to 2.22 Å. At a charge of +1, with one unpaired electron and 83% of the atoms' spin on one O, it has 6 O at 2.02 to 2.12 Å, where Nb had 6 O at 1.76 to 2.22 Å. At a charge of +2, it has 6 O at 1.98 to 2.30 Å, where Nb had 6 O at 1.76 to 2.22 Å, and one O atom has moved 0.8 Å off its site, and two O have formed a bond of 1.48 Å. At a charge of −2, it has 6 O at 2.12 to 2.45 Å, where Nb had 6 O at 1.76 to 2.22 Å.", "The defect's own relaxation in HSE06 gained 0.11 eV at +2, 0.07 eV at +1, 0.03 eV at 0, 0.04 eV at −1 and 0.09 eV at −2. With self-interaction taken out, the study in r²SCAN traps a hole 0.71 eV from the valence-band top, at a charge of +1. Methods can differ by half an eV or more on such a carrier, even on one structure.", "The following capture's numbers are only for information, and aren't settled, since one of its two states isn't counted as stable. At a charge of −1 the defect can capture an electron from the conduction-band bottom, which frees 2.13 eV. The atoms then move, by 1.9 amu^½ Å in mass-weighted distance, and give 0.97 eV to phonons, so the emission peaks at 1.16 eV. Of that relaxation, 0.36 eV is the correction for the cell's size, mostly for the ions' polarisation beyond it. The motion and its forces are only those within the cell. By the forces that set off that motion, the phonons' mean energy is 83 meV, and so the Huang–Rhys factor is 12. That makes the band 0.67 eV wide at half its height in the cold, and 0.70 eV at 300 K. The two states' parabolas cross 0.35 eV up, which is the classical barrier to capture without light. Any error in HSE06's gap passes into these energies. This capture is at the level (−1/−2), 1.95 eV above the valence-band top and 2.13 eV below the conduction-band bottom. That isn't among the levels above, since the state at a charge of −1 misses being stable by 0.29 eV where it comes nearest. In that state, with one unpaired electron and 67% of the atoms' spin on one Bi and four O, it has 6 O at 2.06 to 2.31 Å, where Nb had 6 O at 1.76 to 2.22 Å.", "In such a compound of Nb, HSE06's gap may be too wide as well as too narrow, and the levels' depths err with it.", "The search can miss holes that are trapped on separate anions, and the hybrid was given a further start for them only where its notes say so, on one choice of atoms. So a state with several holes may lie lower than any here, by some tenths of an eV or more, which would move or add levels on the valence band's side."], "on DD-RSH-CAM": ["Our DFT code then relaxed the perfect cell and six of the defect's structures in DD-RSH-CAM, on the same lattice. The perfect cell's atoms moved by up to 0.15 Å, which gained 1.88 eV, and the defect's structures were given the same moves beforehand. The valence-band top and the gap of 4.82 eV are DD-RSH-CAM's by our DFT code for the crystal's own cell, whose atoms were relaxed likewise, but on a k-mesh and with its symmetry kept. That hardly changed the gap. DD-RSH-CAM's share of exact exchange falls from 100% at short range to 18% at long range, which is the inverse of the crystal's electronic permittivity, and is half way between at 0.3 Å. Where a band edge is made of d levels whose shell isn't full, DD-RSH-CAM's gap can be far too wide: by 1 to 3 eV in the monoxides from MnO to NiO (Liu et al., 2020, J. Phys.: Condens. Matter 32, 015502). In our tests it is 0.7 eV too wide in TiO₂, whose shell is empty, and in LiCoO₂, whose cobalt has no moment, it is 6.5 eV where HSE06 gives 4.2.", "At a charge of +2, some of the holes are in a bond between the host's own O atoms. In DD-RSH-CAM the lowest such bond that we found in the perfect crystal, calculated likewise, has its own level (+2/0) 1.52 eV above the valence-band top. The defect's state in DD-RSH-CAM lies 0.74 eV higher than it would with such holes in such bonds far away, so they are taken as the host's, and that method counts no charge from +2 up. Whether a charge more positive than +1 is stable isn't known.", "At each structure's end our DFT code searched for a lower electronic state, with the net spin free. The atoms were held in that search, so it can miss a state that is lower only once they have moved. For the states that count it found none more than 0.03 eV lower.", "With r²SCAN, VASP also relaxed the states that are stable or nearly so in a larger supercell, of 168 atoms whose images lie 12.8 Å apart, and corrected them likewise. That changed their energies by +0.13 eV at +2, +0.02 eV at +1, −0.01 eV at 0, +0.01 eV at −1 and +0.06 eV at −2. DD-RSH-CAM wasn't run in that cell, and its energies at those charges are given the same changes. Any other charge takes the change of the nearest one that was repeated without a trapped carrier. Where its own hole is spread and not trapped, that state takes the change of the one without it.", "As the Fermi level rises through the gap, the defect's charge seems to go from +2 to +1, then 0, then −2. (+2/+1) isn't settled, and came out 0.77 eV above the valence-band top and 4.05 eV below the conduction-band bottom. (+1/0) lies 1.53 eV above the valence-band top and 3.29 eV below the conduction-band bottom. (0/−2) lies 2.79 eV above the valence-band top and 2.03 eV below the conduction-band bottom. It takes more than one electron at once (negative U), and there the charge −1 lies 0.33 eV higher.", "Counting from the valence-band top, the study from r²SCAN's energies, in HSE06's gap of 4.1 eV, has (+2/+1) unsettled at 0.31 eV; (+1/0) at 0.71 eV; (0/−2) at 2.34 eV. That puts (+1/0) 3.36 eV and (0/−2) 1.72 eV below HSE06's conduction-band bottom. That study's energy at a charge of +1 isn't plain r²SCAN's, whose self-interaction tends to spread a carrier. The trapped hole's energy is taken from its orbital, as calculated in the same structure without that carrier. Not all of that study's levels are settled.", "At a charge of 0, it has 6 O at 1.98 to 2.12 Å, where Nb had 6 O at 1.75 to 2.21 Å. At a charge of +1, with one unpaired electron and 86% of the atoms' spin on one O, it has 6 O at 2.01 to 2.11 Å, where Nb had 6 O at 1.75 to 2.21 Å. At a charge of +2, it has 6 O at 1.97 to 2.29 Å, where Nb had 6 O at 1.75 to 2.21 Å, and one O atom has moved 0.8 Å off its site, and two O have formed a bond of 1.46 Å. At a charge of −2, it has 6 O at 2.11 to 2.46 Å, where Nb had 6 O at 1.75 to 2.21 Å.", "The defect's own relaxation in DD-RSH-CAM gained 0.18 eV at +2, 0.11 eV at +1, 0.04 eV at 0, 0.06 eV at −1 and 0.13 eV at −2. With self-interaction taken out, the study in r²SCAN traps a hole 0.71 eV from the valence-band top, at a charge of +1. Methods can differ by half an eV or more on such a carrier, even on one structure.", "The following capture's numbers are only for information, and aren't settled, since one of its two states isn't counted as stable. At a charge of −2 the defect can capture a hole from the valence-band top, which frees 2.46 eV. The atoms then move, by 1.9 amu^½ Å in mass-weighted distance, and give 0.88 eV to phonons, so the emission peaks at 1.57 eV. Of that relaxation, 0.22 eV is the correction for the cell's size, mostly for the ions' polarisation beyond it. The motion and its forces are only those within the cell. By the forces that set off that motion, the phonons' mean energy is 80 meV, and so the Huang–Rhys factor is 11. That makes the band 0.63 eV wide at half its height in the cold, and 0.66 eV at 300 K. The two states' parabolas cross 0.70 eV up, which is the classical barrier to capture without light. Any error in DD-RSH-CAM's gap passes into these energies. This capture is at the level (−1/−2), 2.46 eV above the valence-band top and 2.36 eV below the conduction-band bottom. That isn't among the levels above, since the state at a charge of −1 misses being stable by 0.33 eV where it comes nearest. In that state, with one unpaired electron and 71% of the atoms' spin on one Bi and four O, it has 6 O at 2.04 to 2.31 Å, where Nb had 6 O at 1.75 to 2.21 Å.", "The search can miss holes that are trapped on separate anions, and the hybrid was given a further start for them only where its notes say so, on one choice of atoms. So a state with several holes may lie lower than any here, by some tenths of an eV or more, which would move or add levels on the valence band's side."]}, "run_times": ["HSE06 single point, with a search for lower states, in our DFT code, 2 runs (70 atoms): 276 to 299 s each on 8 vCPUs (AMD EPYC, Intel Xeon).", "HSE06 relaxation, with a search for lower states, in our DFT code, 7 runs (70 atoms): 216 to 1,951 s each on 8 vCPUs (AMD EPYC, Intel Xeon).", "HSE06 band edges of the host in our DFT code (14 atoms): 23 s on 16 vCPUs (AMD EPYC).", "HSE06 relaxation of the host's own cell in our DFT code (14 atoms): 71 s on 8 vCPUs (AMD EPYC).", "HSE06 band edges of the host in our DFT code (14 atoms): 105 s on 8 vCPUs (Intel Xeon).", "DD-RSH-CAM single point, with a search for lower states, in our DFT code, 2 runs (70 atoms): 458 to 550 s each on 8 vCPUs (AMD EPYC).", "DD-RSH-CAM relaxation, with a search for lower states, in our DFT code, 7 runs (70 atoms): 336 to 4,854 s each on 8 vCPUs (AMD EPYC, Intel Xeon).", "DD-RSH-CAM band edges of the host in our DFT code (14 atoms): 26 s on 16 vCPUs (AMD EPYC).", "DD-RSH-CAM relaxation of the host's own cell in our DFT code (14 atoms): 243 s on 8 vCPUs (Intel Xeon).", "DD-RSH-CAM band edges of the host in our DFT code (14 atoms): 176 s on 8 vCPUs (Intel Xeon).", "HSE06 single point of a reference in our DFT code, 2 runs (1 to 2 atoms): 20 to 30 s each on 8 vCPUs (AMD EPYC).", "r²SCAN single point, with a search for lower states, in our DFT code, 5 runs (70 atoms): 86 to 337 s each on 8 vCPUs (Intel Xeon).", "r²SCAN single point of a reference in our DFT code, 2 runs (1 to 2 atoms): 5 s each on 8 vCPUs (AMD EPYC).", "G₀W₀ of the host in our DFT code (14 atoms): 17 s on 16 vCPUs (AMD EPYC).", "G₀W₀ of a doped supercell in our DFT code, 2 runs (70 atoms): 63 to 65 s each on 16 vCPUs (AMD EPYC)."]}